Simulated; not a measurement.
{"formula": "AsS2", "space_group": "P2_1", "property": "surface energy and band edges", "of": {"face": "(1 0 -1)", "termination": "S, with S at 0.18 Å and As2S2 at 0.53 Å beneath it as cut"}, "method": {"name": "r²SCAN+rVV10 on a slab, with HSE06 for the band edges that are marked so", "program": "our DFT code", "known_error": "In our tests on ten faces, ionisation energies were on average 0.4 eV off in HSE06 and 0.8 in r²SCAN, and up to 1.1 and 1.7 too low (MgO), and seven faces' affinities 0.3 and 0.4 eV off on average, and up to 0.9 and 1.2; the surface energy is untested."}, "notes": ["Layers, chains or molecules can stay where the learned potential left them, with forces under the limit, so the outer atoms' moves are unsure.", "The cut breaks no bond between nearest neighbours.", "The slab is bare and stoichiometric. A learned potential (PET-OMat) chose its cut and starting positions, from which r²SCAN+rVV10 relaxed it, with its middle held. A reconstruction may have been missed.", "The remaining notes are on the crystal's structure and ground state.", "The gap in r²SCAN+rVV10 is typically 20 to 30% too narrow, by our tests."], "caution": "The crystal's structure or ground state is in some doubt; see the notes after the results.", "values": {"surface_energy_J_per_m2": 0.21, "ionisation_energy_eV": 5.78, "electron_affinity_eV": 4.34, "ionisation_energy_hse06_eV": 6.08, "electron_affinity_hse06_eV": 4.02, "gap_at_face_eV": 1.43, "tensile_surface_stress_averaged_over_directions_N_per_m": -0.1, "outer_atoms_move_out_from_slab_middle_A": {"S": -0.02}}, "structure": {"cell": {"a": 7.154, "b": 10.007, "c": 7.923, "beta": 106.17}, "sites": [["As", "2a", 0.0354, 0, 0.3759], ["As", "2a", 0.1107, 0.5092, 0.1562], ["As", "2a", 0.2676, 0.2839, 0.9375], ["As", "2a", 0.4055, 0.2906, 0.4684], ["S", "2a", 0.051, 0.2848, 0.6595], ["S", "2a", 0.0532, 0.2877, 0.1117], ["S", "2a", 0.237, 0.9742, 0.6591], ["S", "2a", 0.2692, 0.0007, 0.2194], ["S", "2a", 0.3186, 0.5055, 0.9783], ["S", "2a", 0.3191, 0.5065, 0.4359], ["S", "2a", 0.3616, 0.7884, 0.6858], ["S", "2a", 0.3956, 0.8155, 0.2457]], "relaxed_in": "r²SCAN+rVV10", "starting_structure": "a calculated one from the Materials Project", "slab": {"atoms": 72, "thickness_A": 18.0, "surface_cell": {"a": 9.08, "b": 10.01, "gamma": 90.0}}}, "ground_state": {"method": "r²SCAN+rVV10", "program": "our DFT code", "energy_above_hull_meV_per_atom": 19, "magnetic_order": "none"}, "notes_on_the_results": {"notes": ["The remaining notes are on the crystal's structure and ground state.", "Only estimates put some other structures of this formula higher, so one may still be lower. They rest partly on a stored DFT result in ABINIT's r²SCAN, shifted by a fit to the scale of our DFT code's r²SCAN+rVV10, and partly on a structure that a learned potential relaxed, and DFT didn't."]}, "run_times": {"this_property": ["The learned potential PET-OMat, first guess at the structure, which DFT may not use (24 atoms): 12 s on 4 vCPUs (AMD EPYC).", "The learned potential PET-OMat, screening and relaxations of candidate slabs, 5 runs: from 68 s (at most 128 atoms, 1 face) to 4.5 min (at most 128 atoms, 14 faces) on 16 vCPUs, summing to 13 min.", "Our DFT code, r²SCAN+rVV10 single point, 20 runs: from 8 s (24 atoms, 3×3×3 k-mesh) to 8.2 min (96 atoms, 6 k-points, cell with vacuum) on 16 vCPUs, summing to 55 min.", "Our DFT code, r²SCAN+rVV10 single point (96 atoms, 30 k-points, cell with vacuum): 17 min on 32 vCPUs (Intel Xeon).", "Our DFT code, r²SCAN+rVV10 relaxation in a fixed cell, 8 runs (cell with vacuum): from 4.7 min (72 atoms, 4 k-points, 5 steps) to 20 min (96 atoms, 4 k-points, 12 steps) on 16 vCPUs, summing to 91 min.", "Our DFT code, r²SCAN+rVV10 single point with band energies, 5 runs: from 12 s (24 atoms, 36 k-points, bands at 1 k-point) to 32 min (144 atoms, 3 k-points, bands at 10 k-points, cell with vacuum) on 16 vCPUs (AMD EPYC), summing to 54 min.", "Our DFT code, r²SCAN+rVV10 single point with band energies (24 atoms, 12 k-points, bands at 1 k-point): 22 s on 4 vCPUs (AMD EPYC).", "Our DFT code, HSE06 single point, 2 runs: 4.7 min (24 atoms, 36 k-points) and 51 min (96 atoms, 2 k-points, cell with vacuum) on 32 vCPUs.", "Our DFT code, HSE06 single point, 2 runs (cell with vacuum): 11 min (72 atoms, 2 k-points) and 40 min (48 atoms, 4 k-points) on 16 vCPUs (AMD EPYC).", "Together these used 109 vCPU-hours.", "These runs were for 5 cuts of its faces together."]}}